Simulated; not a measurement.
{"film": "amorphous In–Sn oxide (In:Sn = 9:1)", "defect": "an oxygen vacancy", "series": "Oxygen vacancies in amorphous In–Sn oxide (In:Sn = 9:1), from site to site", "method": "Plane-wave PAW DFT in our DFT code, at the one k-point (¼, ¼, ¼) and at the film's own fixed lattice. r²SCAN found the structures, with the middle of a smooth cutoff at 330 eV in the searches and then at 540 eV. HSE06, DD-PBE0 and HISS are single points at those structures, at 510 eV. DD-PBE0 has 1/ε∞ = 0.242 of exact exchange, by the film's calculated ε∞, and HISS is a double range-separated hybrid. An even number of electrons was relaxed without spin, and then tested for a lower magnetic state in r²SCAN, but in the hybrids only at saddles with a narrow gap. \"HSE06, relaxed\" is no single point, but has each structure converged again in HSE06. At each charge DFT relaxed starting structures about the site, and for a full shell that stayed there a learned potential proposed more. The lowest form at the site was taken, which needn't be the lowest in the cell. Where hops were searched, it then settled, step by step, into any lower minimum that it reaches with its electrons kept, either over less than 0.2 eV or, if that minimum is no hop away, by a way no higher than its lowest hop. Values are for the settled form unless they say otherwise. A vacancy lies at that O site of the perfect film which is left over when all O are matched to those by the least movement, so it can move while trapped electrons stay on some of the same metals. An ionised one often settles at another site, and its main level then includes that move. Annealing, which wasn't done, would let an ionised one find lower sites and the glass close up further about it, and so raise its levels. Where no other start held two electrons, some moved metals or an O by 1 to 3 Å to make room for them, and how fast such a form arises is unknown. A formation energy has the Fermi level at the conduction edge, counts O from ½O₂ and H from ½H₂ at rest, and has Kumagai and Oba's correction for a charge's images. A level (q/q′) is the Fermi level at which those charges tie. Levels are counted from the same method's conduction edge in the perfect cell, with its atoms at rest, so a negative one is in the gap and a positive one in the band. That edge is at Γ, from a 2×2×2 mesh. Electrons that spread over more than a quarter of the atoms are the band's, and give no value. Atoms' shares and charges, lengths and harmonic wavenumbers are r²SCAN's. A free energy adds the ideal gas and three modes for each atom that comes or goes, and no other change in the film's vibrations or edges. To see whether the glass itself had relaxed, each full shell's form was undone, with any missing O put back in the best of up to 25 holes. A form one hop away wasn't, and may include such a gain. It's the end of one of the lowest few hops, and others may end lower. A metal counts as bonded to O and to H within 2.65 and 2.45 Å for In and 2.6 and 2.35 Å for Sn. A bond to O is broken or made if it passes that by 0.15 Å on both sides. Coordinates are in Å from the O, the vacant site, the H or the middle of two H.", "film's_making": "The film is modelled by 6 cubic and periodic cells of 153 atoms, with no surface and no hydrogen of their own. They're fully oxidised (In at +3, Sn at +4), so no cation dopes them, and they have no carriers. A learned potential cooled each from a melt, at 30 K/ps from 1,900 to 700 K, at no pressure. Its cations began mixed at random, and cells so small can't show whether they would separate. 6 more of this film's cells were dropped for beginning to crystallise. r²SCAN relaxed the cells to zero pressure, though a cube keeps a shear stress, mostly of 1 to 2 GPa, and aged them: it put a vacancy (neutral, and +2) or a proton at each O, or a hydride beside each metal atom, relaxed, undid that and relaxed again, and kept forms that were over 0.04 eV lower with no O–O or metal–metal bond. A wider search can still find lower ones. A sputtered or ALD film isn't made so, and its structure may differ.", "known_errors": "A random sample of defects was repeated, across some tens of amorphous oxides of In or Sn with various other cations. At the same structures, 34 r²SCAN levels differed in VASP by 0.03 eV, and 70 formation energies by 0.05 (root mean squares; 2 and 4% of the gap). From each method's conduction edge, 136 levels lay on average 0.53 eV higher in r²SCAN than in the RPA with G₀W₀'s edge, and 0.38 higher in HSE06 (20 and 14% of G₀W₀'s gap). DD-PBE0's and HISS's differed from the RPA's by 2 and 4% of it (root mean squares), though their gaps are 19 and 23% wider. None of those was a one-electron level, or that of a hydroxyl's own search. The following tests are of the same methods in amorphous In–Ga–Zn oxides, and not in this film. At 34 sites r²SCAN's search was repeated with twice the effort and another seed. Of their 60 forms, 49 kept their energy within 0.05 eV. Seven came out lower, by up to 0.4 eV (about 30% of r²SCAN's gap), and four higher, by up to 0.75. Forms in five compositions were relaxed again in cells eight times as large, in r²SCAN at the lower cutoff and with no new search. Some bare vacancies then gave their electrons to the band, and fell by 0.4 to 1.5 eV (30% of r²SCAN's gap or more), so the small cell can hold forms that a film wouldn't. They were all three neutral ones whose filled level lay within 0.3 eV of the conduction edge, three of 13 from there to 0.7, and seven of nine at +1 within 0.6, but none of 13 deeper forms. With electrons kept at the defect, 39 levels moved by 0.05 eV (root mean square; 4% of that gap), and 81 formation energies by 0.06, but 20 others, in which more than five atoms move over 0.5 Å, by 0.18 (15%). Where the ionised vacancy barely stays at its site, how far it settles depends on the search. ", "lab_check": "Nothing that this method gives for defects in this film has been checked against measurements. Against six measured amorphous oxides with Sn or Mg, HSE06's gaps were on average 31% too narrow, and HISS's and DD-PBE0's 12 and 15% off (root mean squares). What follows is of the same method in oxides of In, Ga and Zn alone. We found no measured thermodynamic level or formation energy of this defect in an amorphous film, so those and their trends with composition are unchecked. In crystalline ZnO, each method makes the vacancy deep, with no stable +1 charge, as is observed. Its filled level's depth there was 32% (1.0 eV) less than its absorption peak's energy in HSE06, which misses our bar of 0.8 eV, and 9 to 11% less in DD-PBE0 and HISS. With no bar set, 53 neutral vacancies' filled levels in amorphous InGaZnO₄ were compared with the mean optical depths of states in two sorts of transistor, which were put down to vacancies only by comparison with DFT. On average HSE06's were 17 and 31% too shallow, DD-PBE0's 36 and 13% too deep, and HISS's within 15%. HSE06's gap of amorphous InGaZnO₄ is 21% under measured ones, and DD-PBE0's and HISS's are 8 to 9% over.", "cell": {"atoms": "In54 Sn6 O93", "side_Å": 12.61, "film's_density_g/cm³": 6.94}, "site": "cell 4, site 110 (In3Sn), an O that was chosen at random, apart from its cell's others", "that_O_in_the_perfect_film": {"its_metals_(and_how_many_O_each_has)": "Sn at 2.10 Å (6 O), In at 2.10 Å (5 O), In at 2.21 Å (6 O), In at 2.34 Å (6 O)", "Bader_charge_e": -1.29, "electron's_potential_energy_over_the_mean_at_O_eV": -0.79, "atoms_within_3.5_Å_xyz": "O 0.00 0.00 0.00; Sn 1.06 -1.21 1.35; In -2.07 0.39 0.00; In 1.72 1.33 -0.39; In 0.02 -1.49 -1.81; O 2.63 -0.50 0.14; O -2.10 -1.51 -1.14; O 0.93 -2.66 -0.29; O 0.96 2.55 1.15; O 1.58 0.00 -2.60; O 1.08 0.36 2.84; O -1.00 0.07 -2.98; O -0.20 -2.19 2.50; O -2.96 -0.44 1.71"}, "cell's_gap_eV": {"r²SCAN": 1.04, "HSE06": 1.98, "DD-PBE0": 2.59, "HISS": 2.89, "HSE06, relaxed": 2.07}, "calculated_static_permittivity_in_the_correction": 17.5, "charges": [{"charge": "+2", "starting_structures": "21, of which 20 went to another place or bonding", "has_settled_at_another_O_site": {"its_metals_(and_how_many_O_each_has)": "In at 2.15 Å (6 O), In at 2.21 Å (5 O), In at 2.22 Å (6 O), In at 2.24 Å (6 O)", "Bader_charge_e": -1.28, "electron's_potential_energy_over_the_mean_at_O_eV": -0.02}, "from_the_chosen_site_Å": 2.82, "film's_change": {"furthest_move": "O by 2.77 Å", "move_over_0.5_Å": "7 O and 1 In", "bonds_broken": "7 In–O", "bonds_made": "7 In–O and 2 Sn–O"}, "atoms_within_3.5_Å_xyz": "O -0.64 2.02 -0.62; In -0.83 0.35 -2.10; O -0.88 -1.74 -1.32; In -0.92 -2.04 0.79; In 0.21 2.19 1.25; O -0.79 0.82 2.40; O 1.39 0.45 -2.25; O 2.09 1.43 1.10; In 2.81 -0.33 -0.96; O -2.81 -0.81 0.88; O 2.83 -1.23 0.90; O 0.72 -3.40 0.19; O -0.39 -2.08 2.76", "formation_energy_eV": {"r²SCAN": 1.57, "HSE06": 1.66, "DD-PBE0": 2.21, "HISS": 2.87, "HSE06, relaxed": 1.76}, "of_which_the_images'_correction_in_r²SCAN_eV": 0.31, "a_lower_form_one_hop_away": {"hop": "the vacancy moves", "barrier_in_r²SCAN_eV": 0.61, "formation_energy_eV": {"r²SCAN": 0.72, "HSE06": 1.05, "DD-PBE0": 1.59, "HISS": 2.52, "HSE06, relaxed": 1.19}}, "formation_energy_at_the_chosen_site,_before_it_settles_eV": {"r²SCAN": 3.82, "HSE06": 4.03, "DD-PBE0": 4.57, "HISS": 5.41, "HSE06, relaxed": 4.14}}, {"charge": "+1", "starting_structures": "6", "trapped_electrons": {"of_the_highest_filled_level": "In with 4 O has 22% (and gains 0.38 e), Sn with 5 O has 11% (and gains 0.26 e)", "closest_of_those_metals": "In–Sn at 3.73 Å, against 3.76 in the perfect film"}, "film's_change": {"furthest_move": "O by 1.27 Å", "move_over_0.5_Å": "4 O and 1 In", "bonds_broken": "4 In–O", "bonds_made": "5 In–O and 1 Sn–O"}, "trapped_electrons'_Kohn–Sham_level_eV": {"r²SCAN": -0.42, "HSE06": -0.85, "DD-PBE0": -1.44, "HISS": -1.39, "HSE06, relaxed": -0.88}, "formation_energy_eV": {"r²SCAN": 3.84, "HSE06": 3.98, "DD-PBE0": 4.26, "HISS": 5.06, "HSE06, relaxed": 4.0}, "of_which_the_images'_correction_in_r²SCAN_eV": 0.07}, {"charge": "0", "starting_structures": "35, of which 9 gave electrons to the conduction band", "trapped_electrons": {"of_the_highest_filled_level": "In with 3 O has 19% (and gains 0.60 e), Sn with 5 O has 12% (and gains 0.52 e)", "closest_of_those_metals": "In–Sn at 3.18 Å, against 3.76 in the perfect film"}, "film's_change": {"furthest_move": "O by 1.22 Å", "move_over_0.5_Å": "3 O and 1 In", "bonds_broken": "3 In–O", "bonds_made": "4 In–O and 1 Sn–O"}, "atoms_within_3.5_Å_xyz": "In -1.66 0.19 0.03; Sn 0.88 -1.17 1.37; In 1.76 1.33 -0.47; O 2.52 -0.51 0.19; O -1.89 -1.61 -1.19; O 0.83 2.47 1.09; O 1.55 0.15 -2.37; In 0.51 -1.90 -2.05; O 0.83 -2.74 -0.20; O 1.06 0.41 2.85; O -2.94 -0.46 1.57; O -2.91 1.10 -1.39; O -0.24 -2.12 2.75", "trapped_electrons'_Kohn–Sham_level_eV": {"r²SCAN": -0.56, "HSE06": -1.08, "DD-PBE0": -1.67, "HISS": -1.62, "HSE06, relaxed": -1.19}, "formation_energy_eV": {"r²SCAN": 3.66, "HSE06": 3.54, "DD-PBE0": 3.54, "HISS": 4.16, "HSE06, relaxed": 3.56}}], "level_(+2/0)_from_the_conduction_edge_eV": {"r²SCAN": 1.05, "HSE06": 0.94, "DD-PBE0": 0.67, "HISS": 0.64, "HSE06, relaxed": 0.9}, "that_level_with_the_lower_forms_one_hop_away_eV": {"r²SCAN": 1.47, "HSE06": 1.25, "DD-PBE0": 0.98, "HISS": 0.82, "HSE06, relaxed": 1.18}, "stable_charge_at_the_conduction_edge,_before_any_hop": {"r²SCAN": "+2", "HSE06": "+2", "DD-PBE0": "+2", "HISS": "+2", "HSE06, relaxed": "+2"}, "those_methods_agree_on_it": true, "levels_with_every_charge_at_the_chosen_site_eV": {"(+2/0)": {"r²SCAN": -0.08, "HSE06": -0.24, "DD-PBE0": -0.51, "HISS": -0.63, "HSE06, relaxed": -0.29}, "(+2/+1)": {"r²SCAN": 0.02, "HSE06": -0.04, "DD-PBE0": -0.32, "HISS": -0.35, "HSE06, relaxed": -0.15}, "(+1/0)": {"r²SCAN": -0.18, "HSE06": -0.44, "DD-PBE0": -0.71, "HISS": -0.9, "HSE06, relaxed": -0.44}}, "correlation_energy_U_there,_the_second_electron's_level_less_the_first's_eV": {"r²SCAN": -0.2, "HSE06": -0.4, "DD-PBE0": -0.39, "HISS": -0.55, "HSE06, relaxed": -0.29}, "notes": ["At charge +2, the film doesn't go back once the defect is undone, but in r²SCAN stays 0.05 eV over where it began.", "At charge +1, in r²SCAN, the highest filled level lies over the conduction edge or within 0.6 eV of it, so in a larger cell the band may take its electrons.", "At charge 0, the film doesn't go back once the defect is undone, but in r²SCAN stays 0.05 eV over where it began."], "note_on_the_runs": "A run of rough relaxations has up to four, with the time of all and the steps of the longest.", "run_times": ["rough r²SCAN relaxations of a search, in our DFT code, 43 runs (152 to 153 atoms): 58 to 1,627 s each on 4 vCPUs (AMD EPYC, Intel Xeon).", "relaxations with a learned potential, and not DFT (152 atoms): 6 s on one shared H100.", "r²SCAN relaxation and single point, in our DFT code, 7 runs (152 to 153 atoms): 145 to 515 s each on 8 vCPUs (AMD EPYC, Intel Xeon).", "single points in HSE06, DD-PBE0, HISS, with the search for lower states, in our DFT code, 5 runs (152 to 153 atoms): 34 to 159 s each on one H100.", "HSE06 relaxation and single point, in our DFT code, 5 runs (152 to 153 atoms): 21 to 56 s each on one H100.", "the molecule O₂ in each method, in our DFT code (2 atoms): 290 s on 8 vCPUs (AMD EPYC).", "r²SCAN force constants by finite differences, in our DFT code (153 atoms): 374 s on 8 vCPUs (Intel Xeon).", "single points in r²SCAN, HSE06, DD-PBE0, HISS, with the search for lower states, in our DFT code (153 atoms): 103 s on one H100.", "single points in HSE06, with the search for lower states, in our DFT code (153 atoms): 47 s on one H100."]}